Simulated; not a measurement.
{"formula": "BaTm2ZnO5", "space_group": "Pnma", "property": "relaxed structure and ground state", "method": {"name": "PBEsol", "program": "our DFT code", "in_general": "The crystal is relaxed with density functional theory in our DFT code, a plane-wave PAW code, using PBEsol, a GGA functional, with spin. DFT starts from a learned potential's guess (PET-MAD or PET-OMat) where that lies near the starting structure, and from the starting structure too where the guess goes far. A few collinear magnetic orders are tried wherever a moment survives, and the relaxation keeps the starting symmetry unless such an order lowers it. All this is at 0 K, for perfectly ordered crystals, without zero-point energy, spin–orbit coupling, a Hubbard U or long-range dispersion forces.", "caveats": ["Holding 4f in the core can leave false steps in formation energy against La and Lu, which keep it in the valence. We haven't measured them in PBEsol. A frozen 4f shell overstates the lanthanides' contraction. In our r²SCAN tests against measured cells, insulators' volumes were typically 2% too large with Pr or Nd and 1 to 2% too small with Dy to Tm, against 0.5% too large with Y, La or Lu.", "Our PAW files hold the 4f electrons of Tm in the core, as those of a trivalent ion, so its 4f moments and levels are left out unless a method treats that shell by name."]}, "notes": ["Tm is calculated as trivalent, with its 4f electrons held in the core, so their moment and levels are left out. Its PAW file is pslibrary's, regenerated by Quantum ESPRESSO 7.5's atomic code with an added f projector that was set by agreement with VASP.", "Holding 4f in the core can leave false steps in formation energy against La and Lu, which keep it in the valence. We haven't measured them in PBEsol. A frozen 4f shell overstates the lanthanides' contraction. In our r²SCAN tests against measured cells, insulators' volumes were typically 2% too large with Pr or Nd and 1 to 2% too small with Dy to Tm, against 0.5% too large with Y, La or Lu."], "values": {"volume_Å3_per_atom": 13.07, "density_g_per_cm3": 8.76, "formation_energy_eV_per_atom": -3.026, "band_gap_eV": 3.09, "least_direct_gap_eV": 3.09, "magnetic_order_without_4f_moments": "none"}, "structure": {"cell": {"a": 12.102, "b": 5.609, "c": 6.934}, "sites": [["Ba", "4c", 0.1009, 0.25, 0.0779], ["Tm", "4c", 0.2079, 0.25, 0.6209], ["Tm", "4c", 0.4254, 0.25, 0.9015], ["Zn", "4c", 0.3492, 0.25, 0.3091], ["O", "4c", 0.3988, 0.25, 0.5789], ["O", "8d", 0.0654, 0.5001, 0.6639], ["O", "8d", 0.2243, 0.5008, 0.3616]], "relaxed_in": "PBEsol", "starting_structure": "a measured one from the Crystallography Open Database", "before_relaxation": {"space_group": "Pnma", "cell": {"a": 12.254, "b": 5.678, "c": 7.019}, "sites": [["Ba", "4c", 0.1001, 0.25, 0.0765], ["Tm", "4c", 0.2065, 0.25, 0.6208], ["Tm", "4c", 0.4278, 0.25, 0.8963], ["Zn", "4c", 0.3445, 0.25, 0.3092], ["O", "4c", 0.4029, 0.25, 0.61], ["O", "8d", 0.0769, 0.526, 0.672], ["O", "8d", 0.231, 0.501, 0.367]]}}, "measured": ["Measured at an unlisted temperature: a = 12.254 Å, b = 5.678 Å and c = 7.019 Å (Kaduk et al., Journal of Research of the National Institute of Standards and Technology, 1999; COD 1521353). The relaxed volume is 3.6% smaller. In the measured cell, the relaxed fractional coordinates put every atom within 0.23 Å of its measured place."], "notes_on_the_results": {"notes": ["Relaxed BaTm₂ZnO₅: space group Pnma, 36 atoms in the primitive cell, 13.07 Å³ per atom, 8.76 g/cm³", "Neighbours: Ba has 11 O at 2.68 to 3.22 Å and 1 Zn at 3.15 Å. Tm1 and Tm2 have 7 O at 2.24 to 2.33 Å and 1 Zn at 2.76 to 2.97 Å. Zn has 5 O (1 at 1.96, 2 at 2.01 and 2 at 2.10 Å) and 2 Tm at 2.76 and 2.97 Å [ZnO₅ square pyramid]. O1 has 1 Zn at 1.96 Å, 2 Tm at 2.26 and 2.33 Å and 3 Ba (1 at 2.68 and 2 at 2.80 Å). O2 and O3 have 1 Zn at 2.01 to 2.10 Å, 3 Tm at 2.24 to 2.33 Å and 2 Ba at 2.84 to 3.22 Å. The shortest Tm–Tm distance is 3.27 Å, Ba–Tm 3.42 Å and Ba–Ba 3.87 Å.", "DFT ends in this structure both from the starting structure and from a learned potential's guess.", "Formation energy: −3.026 eV per atom, from bcc Ba (space group Im-3m), hcp Tm (space group P6_3/mmc), hcp Zn (space group P6_3/mmc) and O₂ molecules.", "Magnetism: no moments survive from a start with parallel spins. Tm's 4f moment is left out, since its 4f electrons are held in the core.", "Band gap (PBEsol): 3.09 eV, direct, at Γ."]}, "run_times": {"this_calculation": ["The learned potential PET-OMat, first guess at the structure, which DFT may not use (36 atoms): 8 s on 4 vCPUs (Intel Xeon).", "Our DFT code, PBEsol single point, 3 runs (36 atoms): from 61 s (80 k-points) to 1.8 min (24 k-points, spin-polarised) on 4 vCPUs (Intel Xeon), summing to 4.5 min.", "Our DFT code, PBEsol relaxation, 2 runs (36 atoms, 8 steps): 46 s (18 k-points) and 58 s (24 k-points) on 16 vCPUs (Intel Xeon).", "Our DFT code, PBEsol single point with band energies (36 atoms, 24 k-points, bands at 60 k-points): 29 s on 16 vCPUs (Intel Xeon).", "Our DFT code, PBEsol single point with band energies (36 atoms, 24 k-points, bands at 4 k-points): 20 s on 4 vCPUs (AMD EPYC).", "Together these used 56 vCPU-minutes."]}}